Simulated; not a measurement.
{"formula": "BaSr2Mn2Si4O14", "space_group": "C2", "property": "refractive index and optical absorption", "method": {"name": "r²SCAN+U by independent particles, moved to HSE06's gap, without excitons, local fields, phonons or spin–orbit coupling", "program": "dft", "known_error": "We have no test on magnets, and in our tests on 54 other crystals with direct gaps over 1.2 eV, it missed the refractive index measured below the gap by 3% on average."}, "notes": ["In a magnet one shift for all transitions is crude, and those within an ion's own shell, which colour many such crystals, are missing.", "The onsets share the error of HSE06's gap. In our tests on 44 magnetic insulators of 3d metals, HSE06 missed the measured gap, mostly an edge of absorption, by 0.7 eV on average, and was usually too wide.", "Coordinates of k are in the reciprocal axes of the conventional cell.", "The remaining notes are on the crystal's structure and ground state.", "In our tests on oxides, the gap in r²SCAN with a U missed measured ones by 0.5 eV on average, and was about as often too wide as too narrow.", "r²SCAN+U can choose the wrong magnetic order, or give one to a crystal that really has none."], "caution": "Some of these results are doubtful; see the notes after them.", "structure": {"cell": {"a": 14.664, "b": 7.789, "c": 5.165, "beta": 93.34}, "sites": [["Ba", "2a", 0, 0.0032, 0], ["Sr", "4c", 0.2039, 0.3246, 0.9814], ["Mn", "2a", 0, 0.53, 0], ["Mn", "2b", 0, 0.3365, 0.5], ["Si", "4c", 0.1309, 0.6532, 0.462], ["Si", "4c", 0.1742, 0.0303, 0.5142], ["O", "4c", 0.0599, 0.3533, 0.193], ["O", "4c", 0.0621, 0.7055, 0.221], ["O", "4c", 0.0966, 0.146, 0.6347], ["O", "4c", 0.099, 0.5141, 0.6688], ["O", "4c", 0.1623, 0.8306, 0.6237], ["O", "4c", 0.184, 0.0348, 0.2089], ["O", "4c", 0.2272, 0.5887, 0.33]], "relaxed_in": "r²SCAN+U (U = 1.7 eV on Mn)", "starting_structure": "a measured one from the Crystallography Open Database"}, "values": {"refractive_index_at_long_wavelengths": 1.76, "electronic_permittivity": 3.09, "refractive_index_at_589_nm": 1.78, "refractive_index_at_589_nm_by_polarisation": {"nearly perpendicular to the bc plane": 1.76, "along b": 1.76, "at 5° from c": 1.83}, "birefringence_at_long_wavelengths": 0.066, "birefringence_at_589_nm": 0.078, "abbe_number": 38, "onset_of_direct_absorption_at_1_per_μm_eV": 3.63, "onset_above_band_gap_eV": 0.07, "onset_of_direct_absorption_at_10_per_μm_eV": 4.31, "direct_absorption_at_589_nm_per_μm": 0, "efficiency_of_an_ideal_solar_cell_0.5_μm_thick_by_direct_absorption_percent": 0.4}, "measured": ["Measured: refractive index 1.814 (taikanite, at 589 nm, greatest principal value).", "Measured: refractive index 1.792 (taikanite, at 589 nm, middle principal value).", "Measured: refractive index 1.775 (taikanite, at 589 nm, least principal value)."], "ground_state": {"method": "r²SCAN+U", "program": "dft", "energy_above_hull_meV_per_atom": 0, "magnetic_order": "ferromagnetic", "kind_of_order_is_decided_in_this_method": false}, "notes_on_the_results": {"notes": ["Every transition is moved up by 1.50 eV, which makes the least direct gap 3.60 eV, as in HSE06. The band gap in HSE06 is 3.56 eV, and without phonons nothing is absorbed between the two.", "The transition across r²SCAN+U's least direct gap, at the zone-boundary point k = (0, 0, 0.5), is weak: its Kane energy 2|p|²/m is 0.03 eV, as a mean over polarisations. No transition at that point up to 3.0 eV higher has a mean Kane energy of 1 eV.", "Some polarisation reaches 1 per μm at 3.60 eV, but from 3.74 to 3.90 eV none does, and only at 4.27 eV do they all.", "Up to 11 eV, the mean ε₂, smoothed, has peaks of 0.46 at 4.4 eV, 0.99 at 4.9 eV, 1.1 at 5.7 eV and 1.5 at 6.2 eV.", "A weaker band lies below the main absorption, and the onset at 1 per μm may be either's.", "The remaining notes are on the crystal's structure and ground state.", "The magnetic order is undecided, since the lowest states are too close to rank with confidence."]}, "run_times": {"this_property": ["HSE06 single point with band energies (23 atoms, 30 k-points, bands at 3 k-points, spin-polarised): 4.7 min on 16 vCPUs (AMD EPYC).", "r²SCAN+U single point with independent-particle optics, 2 runs (23 atoms, 240 k-points, spin-polarised): 1.7 min (1 k-point for the optics, 58 empty bands) and 87 min (91 empty bands) on 16 vCPUs (AMD EPYC).", "Together these used 25 vCPU-hours."]}}